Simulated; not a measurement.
{"formula": "C8H11Br3Ti", "space_group": "P-1", "property": "refractive index and optical absorption", "method": {"name": "r²SCAN+rVV10 by independent particles, moved to HSE06's gap, without excitons, local fields, phonons or spin–orbit coupling", "program": "dft", "known_error": "In our tests on three crystals of molecules or rare-gas atoms the refractive index was 6 to 9% too high, partly because their relaxed cells are denser than the measured ones."}, "notes": ["The onsets rest on HSE06's gap, which is too narrow in such crystals, and leave out excitons, which lower a real edge and so take back much of that error, or reverse it. In our two tests, that gap lay 0.3 and 0.4 eV above the measured edge of absorption.", "Coordinates of k are in the reciprocal axes of the conventional cell.", "The remaining notes are on the crystal's structure and ground state.", "In a crystal of molecules, the gap in r²SCAN+rVV10 was typically 35 to 45% narrower than by G₀W₀ in our tests."], "structure": {"cell": {"a": 6.742, "b": 8.427, "c": 10.985, "alpha": 93.53, "beta": 95, "gamma": 113.28}, "sites": [["Ti", "2i", 0.0486, 0.1962, 0.2169], ["C", "2i", 0.1894, 0.5219, 0.7393], ["C", "2i", 0.2341, 0.7073, 0.7739], ["C", "2i", 0.2492, 0.7867, 0.8939], ["C", "2i", 0.2727, 0.8384, 0.6919], ["C", "2i", 0.2913, 0.8157, 0.5587], ["C", "2i", 0.2941, 0.9642, 0.8863], ["C", "2i", 0.3112, 0.9977, 0.7618], ["C", "2i", 0.3735, 0.1707, 0.715], ["H", "2i", 0.0647, 0.4648, 0.6604], ["H", "2i", 0.138, 0.445, 0.8159], ["H", "2i", 0.2043, 0.6806, 0.5203], ["H", "2i", 0.2252, 0.7207, 0.976], ["H", "2i", 0.2303, 0.8959, 0.5056], ["H", "2i", 0.2735, 0.1665, 0.6302], ["H", "2i", 0.3086, 0.0587, 0.9615], ["H", "2i", 0.3375, 0.5119, 0.7135], ["H", "2i", 0.3608, 0.2643, 0.7835], ["H", "2i", 0.4629, 0.8534, 0.5467], ["H", "2i", 0.4573, 0.7812, 0.3045], ["Br", "2i", 0.1455, 0.9518, 0.2061], ["Br", "2i", 0.2416, 0.3513, 0.4104], ["Br", "2i", 0.2592, 0.3781, 0.0749]], "relaxed_in": "r²SCAN+rVV10", "starting_structure": "a measured one from the Crystallography Open Database"}, "values": {"refractive_index_at_long_wavelengths": 1.85, "electronic_permittivity": 3.44, "refractive_index_at_589_nm": 1.93, "refractive_index_at_589_nm_by_polarisation": {"at 48° from a": 1.9, "at 6° from b": 1.94, "at 39° from c": 1.94}, "birefringence_at_long_wavelengths": 0.034, "birefringence_at_589_nm": 0.042, "abbe_number": 14, "onset_of_direct_absorption_at_1_per_μm_eV": 3.32, "onset_above_band_gap_eV": 0.02, "onset_of_direct_absorption_at_10_per_μm_eV": 3.49, "direct_absorption_at_589_nm_per_μm": 0, "efficiency_of_an_ideal_solar_cell_0.5_μm_thick_by_direct_absorption_percent": 2.1}, "ground_state": {"method": "r²SCAN+rVV10", "program": "dft", "energy_above_hull_meV_per_atom": 53, "magnetic_order": "none"}, "notes_on_the_results": {"notes": ["Every transition is moved up by 0.91 eV, which makes the least direct gap 3.31 eV, as in HSE06. That is also its band gap, to within 0.02 eV.", "The transition across r²SCAN+rVV10's least direct gap, at the zone-boundary point k = (0, 0.5, −0.5), is weak: its Kane energy 2|p|²/m is 0.12 eV, as a mean over polarisations. That is summed over the 2 transitions within about 0.03 eV of the lowest. The first transition at that point whose mean Kane energy is 1 eV or more lies 1.67 eV higher.", "Some polarisation reaches 1 per μm at 3.31 eV, and at 3.42 eV all of them do, a spread of 0.11 eV. The first polarisation lies at 24° from c and the last at 44° from a, 74° apart.", "Up to 10 eV, the mean ε₂, smoothed by 0.1 eV, has 5 peaks, of which the lowest in energy and the most prominent are 1.6 at 3.8 eV, 1.8 at 4.3 eV, 5.5 at 5.2 eV and 5.1 at 7.4 eV."]}, "run_times": {"this_property": ["HSE06 single point with band energies (46 atoms, 24 k-points, bands at 4 k-points): 33 s on 32 vCPUs (AMD EPYC).", "r²SCAN+rVV10 single point with independent-particle optics (46 atoms, 40 k-points, 213 bands, k·p interpolation between the k-points): 45 s on 16 vCPUs (AMD EPYC).", "r²SCAN+rVV10 single point with independent-particle optics (46 atoms, 40 k-points, 1 k-point for the optics, 73 empty bands): 28 s on 16 vCPUs (AMD EPYC).", "Together these used 37 vCPU-minutes."]}}